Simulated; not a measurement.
{"formula": "LaPd6In6", "space_group": "Immm", "property": "relaxed structure and formation energy", "method": {"name": "r²SCAN", "program": "dft", "known_error": "On alloys and other crystals with few anions or none in our tests, it missed measured formation enthalpies by 0.05 eV per atom and volumes by 1.5% on average. Its competing phases and elements may have used any of our builds. Put on one zero, their energies agreed within 0.13 meV per atom in nine of ten, but about one magnetic run in fifty ended in another state."}, "notes": ["A learned potential took the relaxation's first steps, and DFT finished it. No distortion of lower symmetry was looked for, except any that an order of spins or orbitals brings, so the crystal may be unstable against one.", "The hull is built from a list of measured and predicted phases of these elements, in the same method. Most of those were relaxed by a learned potential and then loosely by DFT, which in a few left the potential's cell as it was.", "In our tests the cohesive energies of 22 transition metals missed by 0.4 eV per atom on average, and a compound carries its elements' errors in proportion.", "The states at the Fermi level are averaged over about 0.1 eV.", "A label such as Pd1 counts that element's sites, in the structure's order.", "The formation energy is relative to double hcp La, fcc Pd (ferromagnetic in r²SCAN, unlike the real metal; the moments lower that metal by about 10 meV per Pd atom) and tetragonal In.", "Our list of phases has no other structure of this formula, so none was compared."], "structure": {"cell": {"a": 5.614, "b": 9.189, "c": 9.773}, "sites": [["La", "2a", 0, 0, 0], ["Pd", "4h", 0, 0.2627, 0.5], ["Pd", "8k", 0.25, 0.25, 0.25], ["In", "4g", 0, 0.3411, 0], ["In", "4i", 0, 0, 0.344], ["In", "4j", 0.5, 0, 0.1832]], "relaxed_in": "r²SCAN", "before_relaxation": {"source": "a calculated one from the Alexandria database", "space_group": "Immm", "cell": {"a": 5.636, "b": 9.295, "c": 9.859}, "sites": [["La", "2a", 0, 0, 0], ["Pd", "4h", 0, 0.2634, 0.5], ["Pd", "8k", 0.25, 0.25, 0.25], ["In", "4g", 0, 0.34, 0], ["In", "4i", 0, 0, 0.3439], ["In", "4j", 0.5, 0, 0.182]]}}, "values": {"formation_energy_eV_per_atom": -0.614, "energy_above_hull_meV_per_atom": 54, "cohesive_energy_eV_per_atom": 3.92, "band_gap_eV": 0.0, "states_at_fermi_level_per_eV_per_atom": 0.59, "unenhanced_sommerfeld_coefficient_mJ_per_K2_per_mol_of_atoms": 1.4, "density_g_per_cm3": 9.66, "volume_Å3_per_atom": 19.39, "magnetic_order": "none", "dimensions_of_bonding": 3, "is_polar": false, "nearest_neighbours_Å": {"Pd–In": 2.77, "Pd–Pd": 2.81, "In–In": 2.92, "La–In": 3.13}, "neighbours": {"La": "8 In (2 at 3.13, 4 at 3.33 and 2 at 3.36 Å) and 12 Pd (4 at 3.55 and 8 at 3.64 Å)", "Pd1": "4 Pd at 2.82 Å, 6 In (2 at 2.82, 2 at 2.86 and 2 at 2.96 Å) and 2 La at 3.55 Å [distorted icosahedron]", "Pd2": "6 In (2 at 2.77, 2 at 2.84 and 2 at 2.94 Å), 4 Pd (2 at 2.81 and 2 at 2.82 Å) and 2 La at 3.64 Å [icosahedron]", "In1": "7 In (1 at 2.92, 2 at 3.42 and 4 at 3.51 Å), 6 Pd (4 at 2.94 and 2 at 2.96 Å) and 1 La at 3.13 Å", "In2": "6 Pd (4 at 2.84 and 2 at 2.86 Å), 7 In (1 at 3.05, 2 at 3.22 and 4 at 3.51 Å) and 1 La at 3.36 Å", "In3": "6 Pd (4 at 2.77 and 2 at 2.82 Å), 4 In (2 at 3.22 and 2 at 3.42 Å) and 2 La at 3.33 Å"}, "lowest_mixture_of_other_formulas": [{"formula": "LaPd3In2", "space_group": "Pnma", "share_of_atoms": 0.462, "formation_energy_eV_per_atom": -0.795, "structure_is_by_analogy": true}, {"formula": "Pd2In3", "space_group": "P-3m1", "share_of_atoms": 0.458, "formation_energy_eV_per_atom": -0.556, "structure_is_from": "the Materials Project"}, {"formula": "Pd13In9", "space_group": "P-3m1", "share_of_atoms": 0.081, "formation_energy_eV_per_atom": -0.588, "structure_is_by_analogy": true}], "energy_above_that_mixture_meV_per_atom": 54}, "notes_on_the_results": {"notes": ["No lower state came from starting with parallel spins."]}, "run_times": {"relaxation_and_ground_state": ["The learned potential PET-MAD, first guess at the structure, which DFT may not use (13 atoms): 11 s on 4 vCPUs (Intel Xeon).", "r²SCAN single point, 4 runs (13 atoms): from 19 s (144 k-points, light settings) to 32 s (144 k-points, spin-polarised, light settings) on 4 vCPUs (Intel Xeon), summing to 1.9 min.", "r²SCAN single point (13 atoms, 360 k-points): 10 s on 16 vCPUs (AMD EPYC).", "r²SCAN relaxation (13 atoms, 160 k-points, 5 steps): 12 s on 16 vCPUs (AMD EPYC).", "r²SCAN single point with band energies (13 atoms, 180 k-points, bands at 145 k-points): 13 s on 16 vCPUs (AMD EPYC).", "Together these used 18 vCPU-minutes."]}}